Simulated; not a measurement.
{"material": "TaC on GaN(000-1)", "family": "contacts to nitride semiconductors", "design": {"semiconductor": "GaN", "face": "(000-1)", "contact": "TaC"}, "name": "TaC on GaN(000-1)", "semiconductor": "GaN", "semiconductor_face": "(000-1)", "contact": "TaC", "contact_structure": "rock salt", "contact_space_group": "Fm-3m", "spin": "none, so any magnetic order is left out", "terminating_element": null, "segregated_element": null, "method": "Periodic cells of alternating semiconductor and contact, each with two interfaces and its own orientation of the contact, which takes the strain. The learned potential PET-MAD chose each cell's endings and arrangement. Our DFT code then relaxed all but the semiconductor's middle in r²SCAN (PAW, 480 eV). A barrier joins r²SCAN's Fermi level to the bulk's HSE06 band edges through the electrostatic potential in that middle, with spin–orbit coupling in the valence edge. It is the named face's, and the interface energy is the mean of that face's and the opposite one's. The interface energy is against the bulk semiconductor and the strained contact, whose strain energy is the learned potential's, at the chemical potentials given, which are in the middle of any range that is left free, and against the pure element for any added atoms. That with no reservoir has each cell at the potentials that favour it least, of those that the two crystals allow. A relaxation has settled once its forces are under 0.12 eV/Å and the next step promises under 0.03 eV, or once they are under 0.35 eV/Å and two steps have gained under 0.03 eV.", "check_against_measurements": {"summary": "This method failed its comparison with measurements on such contacts. Against published electron barriers of 13 contacts on GaN and AlN, it was 1.16 eV off (root mean square), though studies of n-type and p-type layers differ by more than that among themselves. Within one study, the difference between two contacts was 1.00 eV off, which is worse than the 0.42 eV of predicting none. AlGaN₂, BN, most compounds and interface energies are unchecked. That comparison came before the search was made to favour stoichiometric faces, and a rerun of most of its cases was still worse than predicting none. The calculated gaps of GaN and AlN are 3.15 and 5.61 eV, against a measured 3.43 (Liu et al., MRS Proceedings) and 6.02 (Physical Review B 82, 075208, 2010). So these values are this method's, and aren't known to be a real contact's.", "properties": {}}, "notes": ["on this polar face the barrier is rough, as the potential's slope in the semiconductor's middle is followed in a straight line to the face", "every interface is clean and at 0 K; the search lets the outer 3 to 4 Å of each crystal mix, which for a reactive metal can take up most or all of the contact, as that may be only 11 Å thick", "the search is short and can miss the lowest arrangement, and the barriers have no image lowering or band bending", "the k-mesh is shifted to leave out the zone's centre, so states at a band's very edge aren't sampled; a negative barrier means that the Fermi level lies in the band, and its size is rough", "VASP supplied the band edges' small steps from the k-mesh to the true extrema, and the spin–orbit shift", "in choosing the cells, any more or less N than a stoichiometric face has was priced at whichever end of the semiconductor's range of chemical potentials favours it least", "the search could add or remove outer atoms, so the element that meets the contact needn't be the one that usually ends this face"], "caution": "Some of these results are doubtful; see the notes after them.", "electron_barrier_eV": 0.84, "hole_barrier_eV": 2.32, "hse06_band_gap_eV": 3.15, "interface_energy_J_per_m2": -0.21, "interface_energy_with_no_reservoir_J_per_m2": 1.06, "values_are": "means over the cells", "cells_without_a_result": 0, "barrier_standard_error_eV": 0.27, "barrier_standard_error_is": "from the 0.27 eV by which such a contact's cells usually scatter", "chemical_potentials_against_the_elements_eV": {"Ga": -0.65, "N": -0.65, "Ta": -0.74, "C": -0.74}, "cells": [{"contact_face": "(111)", "contact_strains_percent": [1.1, 1.1], "area_angstrom2": 26.4, "formula": "C15Ga24N27Ta18", "electron_barrier_eV": 0.84, "hole_barrier_eV": 2.32, "interface_energy_J_per_m2": -0.21, "rough_electron_barrier_at_the_opposite_face_eV": 1.06, "k_mesh": [6, 6, 1], "largest_force_eV_per_angstrom": 0.017, "relaxation_settled": true, "thickest_mixed_layer_angstrom": 0.0, "contact_atoms": 33, "contact_atoms_over_3.6_angstrom_from_the_semiconductors": 24, "structure_from_the_learned_potential": {"lattice_angstrom": [[4.783, 2.761, 0.0], [-4.783, 2.761, 0.0], [1.591, -0.907, 36.525]], "species": ["Ta", "Ta", "Ta", "C", "C", "C", "Ta", "Ta", "Ta", "N", "N", "N", "Ga", "Ga", "Ga", "N", "N", "N", "Ga", "Ga", "Ga", "N", "N", "N", "Ga", "Ga", "Ga", "N", "N", "N", "Ga", "Ga", "Ga", "N", "N", "N", "Ga", "Ga", "Ga", "N", "N", "N", "Ga", "Ga", "Ga", "N", "N", "N", "Ga", "Ga", "Ga", "N", "N", "N", "Ga", "Ga", "Ga", "N", "N", "N", "Ta", "Ta", "Ta", "C", "C", "C", "Ta", "Ta", "Ta", "C", "C", "C", "Ta", "Ta", "Ta", "C", "C", "C", "Ta", "Ta", "Ta", "C", "C", "C"], "cartesian_positions_angstrom": [[3.192, 3.676, -13.634], [0.003, 3.676, -13.634], [-3.186, 3.674, -13.634], [-1.591, 4.598, -12.371], [0.003, 1.837, -12.37], [1.597, 4.598, -12.37], [-1.59, 2.762, -11.126], [1.598, 2.762, -11.126], [0.004, 0.001, -11.123], [0.002, 3.676, -10.023], [-3.186, 3.675, -10.023], [3.191, 3.675, -10.023], [1.595, 0.917, -8.081], [0.001, 3.679, -8.081], [-1.594, 0.917, -8.081], [1.594, 2.758, -7.465], [-1.594, 2.758, -7.465], [-0.0, 5.519, -7.465], [-1.593, 2.76, -5.504], [0.001, -0.001, -5.504], [1.595, 2.761, -5.504], [-3.188, 3.681, -4.878], [3.188, 3.68, -4.878], [-0.0, 3.681, -4.878], [-3.188, 3.682, -2.917], [3.188, 3.682, -2.917], [0.0, 3.682, -2.917], [-1.594, 2.761, -2.277], [0.0, 0.0, -2.277], [1.594, 2.761, -2.277], [-1.594, 2.761, -0.32], [0.0, 0.0, -0.32], [1.594, 2.761, -0.32], [-3.188, 3.682, 0.32], [3.188, 3.682, 0.32], [0.0, 3.682, 0.32], [-3.188, 3.682, 2.277], [3.188, 3.682, 2.277], [0.0, 3.682, 2.277], [-1.594, 2.761, 2.917], [0.0, 0.0, 2.917], [1.594, 2.761, 2.917], [-1.593, 2.764, 4.86], [0.001, 0.003, 4.86], [1.595, 2.764, 4.86], [-3.188, 3.684, 5.513], [3.189, 3.684, 5.513], [0.0, 3.684, 5.513], [-1.594, 0.924, 7.45], [1.595, 0.924, 7.45], [0.001, 3.686, 7.45], [-0.0, 0.004, 8.107], [-1.594, 2.765, 8.107], [1.594, 2.764, 8.107], [-4.78, 2.766, 10.042], [1.596, 2.766, 10.042], [-1.592, 2.766, 10.042], [-1.593, 0.925, 10.699], [-3.187, 3.686, 10.699], [0.002, 3.686, 10.699], [-1.591, 0.928, 12.782], [1.597, 0.928, 12.782], [0.002, 3.689, 12.782], [0.002, 1.849, 13.896], [-3.187, 1.849, 13.896], [3.19, 1.849, 13.896], [1.597, 2.768, 15.199], [0.003, 0.007, 15.2], [-1.591, 2.767, 15.2], [1.596, 0.927, 16.503], [-1.593, 0.927, 16.503], [0.001, 3.688, 16.503], [-3.187, 1.849, 17.792], [3.19, 1.849, 17.792], [0.002, 1.849, 17.792], [1.595, 2.769, 19.049], [-1.594, 2.769, 19.049], [0.0, 0.007, 19.049], [1.596, 0.929, 20.322], [-1.593, 0.929, 20.322], [0.002, 3.69, 20.322], [-3.189, 1.849, 21.589], [3.188, 1.849, 21.59], [-0.0, 1.849, 21.589]]}, "structure_relaxed_in_r2scan": {"lattice_angstrom": [[4.783, 2.761, 0.0], [-4.783, 2.761, 0.0], [1.594, -0.933, 36.612]], "species": ["Ta", "Ta", "Ta", "C", "C", "C", "Ta", "Ta", "Ta", "N", "N", "N", "Ga", "Ga", "Ga", "N", "N", "N", "Ga", "Ga", "Ga", "N", "N", "N", "Ga", "Ga", "Ga", "N", "N", "N", "Ga", "Ga", "Ga", "N", "N", "N", "Ga", "Ga", "Ga", "N", "N", "N", "Ga", "Ga", "Ga", "N", "N", "N", "Ga", "Ga", "Ga", "N", "N", "N", "Ga", "Ga", "Ga", "N", "N", "N", "Ta", "Ta", "Ta", "C", "C", "C", "Ta", "Ta", "Ta", "C", "C", "C", "Ta", "Ta", "Ta", "C", "C", "C", "Ta", "Ta", "Ta", "C", "C", "C"], "cartesian_positions_angstrom": [[3.189, 3.688, -13.649], [0.0, 3.688, -13.649], [-3.188, 3.687, -13.649], [-1.594, 4.609, -12.385], [0.0, 1.848, -12.385], [1.594, 4.609, -12.385], [-1.594, 2.772, -11.139], [1.595, 2.772, -11.139], [0.001, 0.011, -11.138], [0.0, 3.685, -10.032], [-3.188, 3.685, -10.032], [3.189, 3.685, -10.032], [1.594, 0.92, -8.097], [0.0, 3.681, -8.097], [-1.594, 0.92, -8.097], [1.594, 2.761, -7.459], [-1.594, 2.76, -7.459], [0.0, 5.522, -7.459], [-1.594, 2.761, -5.507], [0.0, -0.001, -5.507], [1.594, 2.761, -5.507], [-3.188, 3.681, -4.869], [3.188, 3.681, -4.869], [0.0, 3.681, -4.869], [-3.188, 3.682, -2.917], [3.188, 3.682, -2.917], [0.0, 3.682, -2.917], [-1.594, 2.761, -2.277], [0.0, 0.0, -2.277], [1.594, 2.761, -2.277], [-1.594, 2.761, -0.32], [0.0, 0.0, -0.32], [1.594, 2.761, -0.32], [-3.188, 3.682, 0.32], [3.188, 3.682, 0.32], [0.0, 3.682, 0.32], [-3.188, 3.682, 2.277], [3.188, 3.682, 2.277], [0.0, 3.682, 2.277], [-1.594, 2.761, 2.917], [0.0, 0.0, 2.917], [1.594, 2.761, 2.917], [-1.594, 2.762, 4.869], [0.0, 0.001, 4.869], [1.594, 2.762, 4.869], [-3.188, 3.683, 5.508], [3.188, 3.683, 5.508], [0.0, 3.683, 5.508], [-1.594, 0.922, 7.46], [1.594, 0.922, 7.46], [0.0, 3.683, 7.46], [0.0, 0.002, 8.098], [-1.594, 2.763, 8.098], [1.595, 2.763, 8.098], [-4.782, 2.761, 10.057], [1.594, 2.761, 10.057], [-1.594, 2.761, 10.057], [-1.594, 0.92, 10.682], [-3.188, 3.682, 10.682], [0.0, 3.682, 10.682], [-1.594, 0.927, 12.788], [1.595, 0.927, 12.788], [0.0, 3.688, 12.788], [0.001, 1.848, 13.939], [-3.188, 1.848, 13.939], [3.189, 1.848, 13.939], [1.595, 2.768, 15.247], [0.001, 0.007, 15.247], [-1.594, 2.768, 15.247], [1.595, 0.926, 16.546], [-1.594, 0.926, 16.546], [0.001, 3.688, 16.546], [-3.188, 1.848, 17.829], [3.189, 1.847, 17.829], [0.0, 1.848, 17.829], [1.595, 2.761, 19.095], [-1.594, 2.761, 19.095], [0.001, -0.0, 19.095], [1.595, 0.911, 20.378], [-1.593, 0.911, 20.378], [0.001, 3.672, 20.377], [-3.188, 1.838, 21.654], [3.189, 1.838, 21.654], [0.001, 1.838, 21.654]]}}], "notes_on_the_results": {"notes": ["in cell 1 the two interfaces together hold much more N than the semiconductor's formula gives, as the search could add and remove atoms; a real contact with less N to draw on could have another barrier", "a negative interface energy may mean that the two crystals gain by reacting, or may come from where a free chemical potential was put in its range. The barrier is that of the arrangements found, and another search could give a different one", "the search could add or remove atoms at the chemical potentials given, as if from a reservoir, and the interface energy includes what that gained; had the two crystals been their only source, with pure elements left over, the same cells would give 1.06 J/m², or less if those elements reacted in turn"]}, "run_times": ["structure search with the learned potential PET-MAD, 2 runs (84 to 195 atoms): 425 to 925 s each on 16 vCPUs (AMD EPYC).", "r²SCAN relaxation in our DFT code (84 atoms): 225 s on 16 vCPUs (AMD EPYC).", "r²SCAN single point in our DFT code (84 atoms): 273 s on 16 vCPUs (AMD EPYC)."]}